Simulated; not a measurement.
{"material": "amorphous SiO₂/largely crystalline HfO₂ with an oxide layer of 75% Lu and 25% W", "family": "dipole layers between amorphous silica and largely crystalline hafnia", "design": {"dopant": "W", "codopant": "Lu", "share": 75}, "added_cations_1e14_per_cm2": {"Lu": 5.44, "W": 1.81}, "method": "Learned potentials made this structure. NEP89 quenched the two films, and PET-MAD relaxed them, and then, with every mass set to 25 u, melted the middle of the stack at 5000 K, held it at 3200 K for 4.5 ps, cooled it to 1400 K in 9 ps and then to 100 K, and relaxed it. r²SCAN at 500 eV (PAW, Γ point, dipole correction) then relaxed it for up to 12 steps, towards 0.12 eV/Å. Atoms tagged 0 stayed where the potentials put them, and those tagged 2 moved as one body. The undoped stacks' and crystalline oxides' values were calculated beforehand in the DFT code, with the same PAW files. A threshold shift is the vacuum step of a blank, which is the same stack with a layer of HfO₂, less this stack's.", "check_against_measurements": "This method missed its check: for six elements, differences between mean shifts were 0.32 V off, where 0.25 was allowed and predicting no change gives 0.44. That supports a large change's direction, and not its size. The other quantities are unchecked. No measured shift was compared for Lu. No measured shift was compared for W.", "limits": "There is no silicon channel, gate metal or fixed charge, and the layer was put at the interface by hand. The potentials have no explicit long-range electrostatics. PET-MAD's energies favour large dipoles more than r²SCAN's do, so it probably exaggerates differences between layers. The slab's free faces can set its gap. The melt's height is fixed by an assumed volume for each oxide, which the added thickness mostly repeats.", "note": "This is one small glass. Its step scatters from glass to glass by 0.6 to 1.2 V, depending on the layer, so only the mean of many is a prediction. A state's shares are as the DFT code divides it among the atoms, and another division would give other shares.", "zero_of_the_shifts": "The blank only adds HfO₂ to HfO₂, which should shift nothing, yet its vacuum step lies 0.26 ± 0.05 V from that of the stack with no layer, for an unknown cause. So the zero of these shifts is unsure by about that much, and those from the blank were mostly more negative than the measured ones. This layer's mean shift is negative from the blank and positive from the stack with no layer, so the calculation doesn't show which way it moves a threshold.", "threshold_shift_of_all_cells_V": {"mean": -0.104, "standard_error": 0.07, "cells": 127, "mean_from_the_stack_with_no_layer": 0.164}, "r2SCAN": {"vacuum_step_hafnia_less_silica_eV": -1.329, "slab_gap_eV": 2.629, "highest_filled_state_shares": {"O": 0.91, "Si": 0.0, "Hf": 0.03, "Lu": 0.06, "W": 0.0}, "lowest_empty_state_shares": {"O": 0.36, "Si": 0.0, "Hf": 0.05, "Lu": 0.01, "W": 0.58}, "threshold_shift_V": 0.555, "largest_force_left_eV_per_angstrom": 0.062, "dopants": {"Lu": {"effective_coordination_number": 5.34, "oxygen_bond_angstrom": 2.208, "share_of_its_oxygens_on_Si": 0.31, "share_of_its_oxygens_on_Hf": 0.65}, "W": {"effective_coordination_number": 5.67, "oxygen_bond_angstrom": 1.908, "share_of_its_oxygens_on_Si": 0.08, "share_of_its_oxygens_on_Hf": 0.58}}, "Si_O_Si_bridges": 44, "oxygens_on_one_Si": 9, "O_O_bonds": 0}, "structure_from_the_learned_potentials": {"cell_angstrom": [10.5, 10.5, 29.0], "elements": "O O O O O O Si O O O O Si O Si O O O O O O Si Si O O O Si O O Si Si O O Si O O O Si Si O O O Si O Si O Si O O O O O Si Si Si O O Si Si O Si O Si O Si O O O Si O O O Si O O O Hf O O O Hf Hf Hf O O O Hf Hf O O O O O O O O O O O Hf O O Hf O Hf O Hf O O Hf Hf O O Hf O O Hf Hf Hf O O O O O Hf Hf Hf O O O O O O Hf O O O Hf Hf O O Hf Hf O O Lu O O O O Lu Lu O O Lu O O Lu O O O O Lu W O W O O", "tags": "10001101011011010100010001101011110100110100101110011000110110110010001012112222121121221212222111111221211221212112211222212111121221121112221211111111111111111111111", "positions_angstrom": [[2.727, 1.1, 18.506], [0.661, 9.747, 8.055], [6.392, 0.08, 5.791], [7.056, 6.276, 7.68], [7.1, 0.316, 10.476], [6.522, 4.491, 9.526], [3.548, 4.322, 8.302], [10.336, 10.471, 10.578], [1.014, 5.761, 5.432], [9.005, 1.629, 11.901], [5.168, 7.565, 12.404], [2.032, 4.522, 5.731], [2.935, 6.538, 11.857], [7.313, 9.398, 9.66], [0.21, 8.219, 5.937], [8.461, 2.168, 9.344], [8.786, 9.761, 6.78], [3.459, 5.328, 9.559], [6.623, 9.384, 8.205], [3.448, 2.837, 8.95], [7.683, 5.137, 8.611], [3.602, 7.986, 12.291], [4.848, 4.446, 7.333], [6.923, 8.059, 5.855], [3.56, 4.6, 5.08], [10.318, 6.39, 9.425], [4.753, 4.466, 11.574], [0.083, 6.417, 7.844], [10.378, 9.315, 9.466], [8.781, 2.547, 7.805], [6.79, 8.176, 10.549], [2.243, 3.99, 11.763], [3.232, 0.076, 10.549], [0.736, 1.825, 12.861], [0.452, 0.403, 5.677], [0.338, 2.743, 10.456], [10.4, 6.648, 6.234], [6.131, 1.59, 6.358], [0.727, 5.316, 10.209], [7.675, 8.061, 13.072], [1.228, 3.154, 5.282], [0.581, 4.119, 11.285], [7.602, 1.926, 6.917], [0.953, 1.858, 6.244], [0.336, 7.842, 9.986], [5.069, 4.354, 5.726], [8.77, 5.898, 9.597], [1.936, 0.885, 11.14], [7.012, 3.015, 11.531], [2.431, 1.623, 6.853], [10.278, 2.245, 7.298], [0.26, 1.358, 11.344], [7.849, 1.724, 10.762], [3.51, 1.493, 8.045], [5.62, 2.829, 5.406], [5.017, 1.381, 7.511], [6.699, 7.409, 11.97], [6.296, 4.484, 11.128], [8.871, 6.285, 5.747], [3.325, 5.146, 11.171], [8.816, 9.073, 9.24], [7.275, 6.494, 6.089], [7.02, 5.791, 11.761], [5.511, 3.454, 14.855], [2.263, 4.556, 7.343], [8.531, 4.134, 7.673], [4.241, 0.957, 11.502], [10.399, 9.663, 6.61], [6.222, 5.468, 5.334], [3.064, 0.186, 8.854], [4.299, 2.841, 13.972], [7.186, 9.444, 6.67], [6.041, 6.085, 18.194], [4.206, 9.966, 23.908], [6.69, 3.309, 18.064], [9.488, 7.843, 19.778], [9.442, 2.319, 21.907], [7.702, 7.526, 23.863], [7.708, 9.968, 23.911], [5.954, 3.567, 23.491], [6.078, 2.496, 19.782], [7.705, 0.908, 22.386], [9.559, 9.36, 18.273], [0.806, 3.578, 19.98], [4.204, 2.273, 23.858], [7.645, 10.241, 18.353], [4.208, 6.153, 22.385], [9.455, 10.289, 22.097], [7.623, 8.844, 19.814], [4.203, 4.716, 23.916], [6.696, 2.381, 15.208], [2.448, 2.313, 21.905], [0.709, 4.712, 23.92], [9.45, 7.567, 21.905], [5.957, 10.29, 22.093], [7.791, 3.714, 20.217], [7.726, 1.097, 20.217], [7.599, 9.95, 16.308], [2.603, 2.697, 19.76], [7.622, 6.409, 20.266], [0.745, 6.395, 20.273], [5.958, 8.818, 23.483], [5.951, 2.316, 21.902], [4.039, 5.167, 17.828], [7.704, 4.717, 23.92], [9.42, 2.461, 19.765], [0.966, 0.776, 16.682], [0.699, 2.27, 23.861], [9.452, 3.567, 23.495], [5.922, 7.58, 19.749], [5.957, 5.037, 22.101], [8.446, 7.344, 15.703], [7.705, 6.156, 22.39], [4.276, 6.624, 16.357], [8.826, 1.391, 17.978], [2.459, 8.815, 23.483], [0.709, 6.15, 22.388], [2.94, 1.935, 12.775], [5.626, 8.952, 18.151], [2.464, 7.562, 21.898], [7.698, 2.274, 23.863], [4.212, 7.523, 23.856], [9.457, 5.04, 22.108], [2.446, 7.64, 19.781], [4.205, 0.904, 22.383], [0.846, 10.313, 18.5], [2.619, 9.117, 18.235], [4.09, 0.005, 16.737], [0.527, 1.061, 20.059], [0.714, 7.521, 23.855], [2.433, 1.042, 14.462], [2.457, 5.035, 22.098], [9.456, 8.819, 23.488], [2.412, 6.312, 18.233], [7.894, 4.829, 16.488], [0.707, 9.962, 23.914], [7.822, 5.074, 18.638], [8.125, 2.828, 16.629], [4.286, 1.143, 20.26], [2.453, 10.287, 22.094], [0.704, 0.902, 22.388], [2.455, 3.566, 23.491], [4.352, 3.716, 19.542], [5.958, 7.565, 21.898], [6.356, 6.149, 15.777], [4.207, 9.061, 20.104], [6.407, 4.64, 14.143], [9.355, 9.744, 14.322], [0.792, 8.855, 19.986], [0.662, 5.093, 18.518], [0.183, 0.847, 14.716], [3.311, 9.018, 11.02], [4.788, 4.048, 16.215], [8.442, 3.428, 13.389], [9.412, 6.418, 18.391], [6.04, 8.277, 15.049], [2.896, 1.776, 16.41], [5.833, 0.894, 18.427], [4.208, 6.467, 20.177], [9.457, 3.768, 18.163], [3.164, 8.525, 13.727], [4.052, 8.586, 15.641], [4.273, 10.287, 18.696], [2.452, 3.677, 17.775], [7.907, 8.788, 14.909], [10.01, 4.397, 12.429], [9.406, 2.528, 15.039]]}, "structure_after_r2SCAN": {"cell_angstrom": [10.5, 10.5, 29.0], "elements": "O O O O O O Si O O O O Si O Si O O O O O O Si Si O O O Si O O Si Si O O Si O O O Si Si O O O Si O Si O Si O O O O O Si Si Si O O Si Si O Si O Si O Si O O O Si O O O Si O O O Hf O O O Hf Hf Hf O O O Hf Hf O O O O O O O O O O O Hf O O Hf O Hf O Hf O O Hf Hf O O Hf O O Hf Hf Hf O O O O O Hf Hf Hf O O O O O O Hf O O O Hf Hf O O Hf Hf O O Lu O O O O Lu Lu O O Lu O O Lu O O O O Lu W O W O O", "tags": "10001101011011010100010001101011110100110100101110011000110110110010001012112222121121221212222111111221211221212112211222212111121221121112221211111111111111111111111", "positions_angstrom": [[3.423, 0.216, 18.222], [0.661, 9.747, 8.055], [6.392, 0.08, 5.791], [7.056, 6.276, 7.68], [7.238, 0.228, 10.507], [6.577, 4.435, 9.542], [3.548, 4.322, 8.302], [10.41, 10.395, 10.557], [1.014, 5.761, 5.432], [9.186, 1.537, 11.869], [5.325, 7.531, 12.448], [2.032, 4.522, 5.731], [3.081, 6.433, 11.876], [7.356, 9.335, 9.638], [0.21, 8.219, 5.937], [8.546, 2.11, 9.336], [8.786, 9.761, 6.78], [3.542, 5.334, 9.549], [6.623, 9.384, 8.205], [3.448, 2.837, 8.95], [7.683, 5.137, 8.611], [3.741, 7.87, 12.307], [4.848, 4.446, 7.333], [6.923, 8.059, 5.855], [3.56, 4.6, 5.08], [10.347, 6.333, 9.425], [4.877, 4.371, 11.551], [0.083, 6.417, 7.844], [10.415, 9.241, 9.458], [8.781, 2.547, 7.805], [6.749, 8.078, 10.43], [2.39, 3.912, 11.678], [3.34, -0.074, 10.476], [0.958, 1.741, 12.814], [0.452, 0.403, 5.677], [0.531, 2.618, 10.411], [10.4, 6.648, 6.234], [6.131, 1.59, 6.358], [0.768, 5.219, 10.142], [7.931, 8.051, 12.762], [1.228, 3.154, 5.282], [0.728, 4.016, 11.22], [7.602, 1.926, 6.917], [0.953, 1.858, 6.244], [0.387, 7.775, 9.99], [5.069, 4.354, 5.726], [8.79, 5.876, 9.6], [2.052, 0.63, 11.175], [7.185, 2.929, 11.522], [2.431, 1.623, 6.853], [10.278, 2.245, 7.298], [0.413, 1.251, 11.326], [7.984, 1.646, 10.767], [3.51, 1.493, 8.045], [5.62, 2.829, 5.406], [5.017, 1.381, 7.511], [6.801, 7.336, 11.86], [6.441, 4.373, 11.16], [8.871, 6.285, 5.747], [3.473, 5.072, 11.146], [8.854, 8.974, 9.228], [7.275, 6.494, 6.089], [7.104, 5.725, 11.767], [5.952, 2.86, 14.567], [2.263, 4.556, 7.343], [8.531, 4.134, 7.673], [4.412, 0.884, 11.226], [10.399, 9.663, 6.61], [6.222, 5.468, 5.334], [3.064, 0.186, 8.854], [4.821, 2.471, 13.507], [7.186, 9.444, 6.67], [6.797, 5.345, 17.841], [4.928, 9.039, 23.551], [7.217, 2.647, 17.755], [10.234, 6.986, 19.431], [10.164, 1.393, 21.55], [8.424, 6.599, 23.506], [8.43, 9.042, 23.554], [6.675, 2.64, 23.134], [6.74, 1.676, 19.459], [8.427, -0.018, 22.029], [10.26, 8.544, 17.951], [1.422, 2.739, 19.697], [4.926, 1.346, 23.501], [8.362, 9.415, 18.11], [4.93, 5.227, 22.028], [10.177, 9.363, 21.74], [8.373, 7.954, 19.53], [4.925, 3.79, 23.559], [7.198, 1.807, 14.776], [3.17, 1.386, 21.548], [1.43, 3.786, 23.563], [10.172, 6.64, 21.548], [6.679, 9.364, 21.736], [8.481, 2.826, 19.858], [8.417, 0.194, 19.891], [8.206, 9.49, 16.01], [3.195, 1.818, 19.456], [8.345, 5.511, 19.926], [1.449, 5.524, 19.917], [6.68, 7.892, 23.126], [6.673, 1.39, 21.546], [4.731, 4.316, 17.558], [8.425, 3.791, 23.563], [10.111, 1.611, 19.423], [1.632, -0.002, 16.391], [1.42, 1.344, 23.504], [10.174, 2.641, 23.138], [6.664, 6.742, 19.417], [6.679, 4.111, 21.744], [9.047, 6.803, 15.229], [8.427, 5.23, 22.034], [4.978, 5.724, 16.072], [9.457, 0.602, 17.691], [3.181, 7.889, 23.126], [1.431, 5.224, 22.031], [3.2, 1.864, 12.545], [6.439, 8.186, 17.865], [3.186, 6.636, 21.542], [8.42, 1.348, 23.506], [4.934, 6.597, 23.499], [10.179, 4.114, 21.751], [3.179, 6.765, 19.405], [4.927, -0.022, 22.026], [1.593, 9.449, 18.113], [3.382, 8.213, 17.749], [4.819, -0.728, 16.426], [1.272, 0.21, 19.686], [1.436, 6.595, 23.498], [2.891, 0.822, 14.183], [3.179, 4.108, 21.741], [10.178, 7.893, 23.131], [3.096, 5.438, 17.877], [8.54, 3.986, 16.052], [1.428, 9.036, 23.557], [8.535, 4.246, 18.292], [8.577, 1.933, 16.355], [5.04, 0.219, 19.912], [3.175, 9.36, 21.737], [1.426, -0.024, 22.031], [3.176, 2.64, 23.134], [4.983, 2.809, 19.276], [6.68, 6.639, 21.542], [7.12, 5.623, 15.601], [4.87, 8.172, 19.702], [6.766, 4.186, 14.046], [9.933, 9.185, 14.018], [1.557, 7.988, 19.599], [1.333, 4.218, 18.168], [0.769, 0.29, 14.474], [3.462, 8.899, 11.041], [5.118, 2.952, 15.994], [8.865, 3.112, 13.512], [10.106, 5.608, 18.007], [6.601, 7.681, 14.943], [3.608, 1.095, 16.146], [6.558, 0.135, 18.061], [4.94, 5.563, 19.775], [10.089, 2.935, 17.814], [3.317, 8.254, 13.804], [4.547, 7.794, 15.505], [5.026, 9.485, 18.346], [3.041, 2.817, 17.561], [8.44, 8.326, 14.606], [10.218, 4.272, 12.415], [9.912, 1.842, 14.907]]}, "run_times": ["melt and quench of 2 cells with the learned potential PET-MAD, 64 runs (167 atoms): 3,317 to 6,830 s each on 4 vCPUs (AMD EPYC).", "r²SCAN relaxation, 128 runs (167 atoms): 148 to 882 s each on 16 vCPUs (AMD EPYC, Intel Xeon).", "HSE06 single point, 4 runs (167 atoms): 535 to 853 s each on 16 vCPUs (AMD EPYC, Intel Xeon)."]}